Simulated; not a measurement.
{"formula": "LaRh3", "space_group": "R-3m", "property": "optical response and colour of a metal", "method": {"name": "r²SCAN", "program": "dft", "known_error": "In our tests on 21 metals, its reflectance near 633 nm missed the measured one by 4 percentage points in the median, but by 19 to 28 in copper, TiN and AuAl₂, and in an earlier test by 38 in VN."}, "notes": ["The spectrum is that of independent particles, without local fields or spin–orbit coupling. The free electrons' damping isn't calculated, but taken as 0.1 eV. The transitions between bands are smeared by 0.1 eV, and their lifetimes, which would smooth peaks and dips, are left out.", "A reflectance is a flat surface's at normal incidence, and the colour is that of its mirror reflection in daylight. They and ε are means over polarisations. The film is free-standing and has that mean ε, and the sunlight is AM1.5G. The sphere is far smaller than the wavelength, and a value for a range is a mean over photon energy.", "r²SCAN misplaces the f levels of La, so the transitions from or to them are unreliable.", "The lowest plasmon is taken as the first energy at which ε₁ rises through zero with an ε₂ under 2, or under 5 if that zero is sharp. The strongest peak of energy loss can lie far higher. Over 8 eV ε₁ often grazes zero, so the plasmon can be many eV wide, and another zero could have counted. Its energy hasn't been tested against measurement."], "values": {"unscreened_plasma_energy_of_free_electrons_eV": 3.64, "least_unscreened_plasma_energy_over_polarisations_eV": 3.15, "polarisation_of_plasmon_and_onset": "across c", "lowest_plasmon_eV": 10.43, "interband_onset_eV": null, "reflectance_percent": {"450 nm": 58, "550 nm": 63, "633 nm": 67, "650 nm": 66}, "permittivity_at_633_nm": {"ε1": -11, "ε2": 31}, "interband_ε2": {"0.5 eV": 83, "0.75 eV": 59, "1 eV": 49, "1.25 eV": 47, "1.5 eV": 44, "2 eV": 29, "3 eV": 17, "5 eV": 8.7}, "plasmonic_quality_−ε1/ε2_at_633_nm": 0.34, "colour_CIELAB": {"L*": 84, "a*": 2, "b*": 5, "C*": 5}, "sunlight_absorbed_by_an_opaque_piece_percent": 35, "daylight_through_a_10_nm_film_percent": 18, "width_of_hyperbolic_range_eV": 0.0, "absorption_of_a_small_sphere_in_water_um2_per_um3": {"400 to 700 nm": 13, "700 to 1350 nm": 3.3}, "mean_interband_ε2_from_800_to_2500_nm": 54}, "structure": {"cell": {"a": 5.318, "c": 26.576}, "sites": [["La", "3a", 0, 0, 0], ["La", "6c", 0, 0, 0.1382], ["Rh", "3b", 0, 0, 0.5], ["Rh", "6c", 0, 0, 0.3324], ["Rh", "18h", 0.1674, 0.8326, 0.2525]], "relaxed_in": "r²SCAN", "starting_structure": "a measured one from the Crystallography Open Database"}, "ground_state": {"method": "r²SCAN", "program": "dft", "energy_above_hull_meV_per_atom": 0, "magnetic_order": "none"}, "notes_on_the_results": {"notes": ["The free electrons' plasma energy is 3.64 eV (3.9 across c and 3.1 along c). The plasmon is given for light polarised across c, where the crystal conducts best. With the transitions between bands, the lowest plasmon lies at 10.43 eV, where that polarisation's ε₁ rises through zero and ε₂, with the free electrons' part, is 0.84.", "For light polarised across c, the ε₂ of the transitions between bands is already over 1 at 0.3 eV, the lowest energy that is looked at, so no onset is given. A clear window, in which it stays under 1 just above the plasmon, is looked for only where the plasmon lies under 5 eV.", "At 633 nm, depending on the polarisation, it reflects 64% across c and 73% along c, a contrast of 10 points by the unrounded values.", "The absorption of a small sphere of it in water has no strong, clear peak between 0.5 and 5 eV, but rises to 62 μm² per μm³ by 5 eV. The sphere's plasmon needs ε₁ near −3.5 and a small ε₂.", "From 0.84 eV to 1.39 eV, ε₁ is negative for one polarisation and positive for another. But to count as hyperbolic it has to be larger in size than ε₂ in both, and no such range is 0.05 eV wide. Within that stretch it comes nearest at 0.92 eV, where ε is −8.4 + 53i across c and 7.8 + 49i along c."]}, "run_times": {"this_property": ["r²SCAN single point with independent-particle optics (12 atoms, 256 k-points, 145 empty bands): 56 min on 16 vCPUs (AMD EPYC)."]}}